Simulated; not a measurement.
{"material": "amorphous As₂₅Ge₂₄Te₅₁", "family": "infrared chalcogenide glasses", "design": {"base": "Te", "second": "As", "second_percent": 25, "third": "Ge", "third_percent": 24, "fourth": null, "fourth_percent": 0}, "nominal_atomic_percent": {"As": 25.0, "Ge": 24.0, "Te": 51.0}, "method": "One cell of this glass, which learned potentials quenched from the melt and DFT then relaxed. One cell's values scatter about the glass's. The melts were cooled under a load, which was chosen to bring six trial glasses near their measured densities. So fast a quench leaves more disorder than a real glass has, and the composition may really crystallise or unmix. VASP then calculated the cells in r²SCAN+rVV10 at one k-point, without spin. A learned potential proposes how the ions follow a strain or a field, and directions in which it slides are pinned. That can leave one cell's modulus a fifth too high. The moduli are Voigt's averages, an upper bound. Neighbours are counted within 0.4 Å of the sum of their covalent radii but not across four-membered rings, and their means are over the atoms. The mean bond length averages each kind of bond's median. The formation energy is from the elements' crystals and molecules, with no correction. The electrons' responses are plain r²SCAN's. The spectrum is of independent electrons on a finer mesh, with the empty bands raised by HSE06's shift. Tauc's line is fitted where α is 100,000 to 400,000 per cm. The index is at 1550 nm, from that spectrum alone. The index leaves out the defects' absorption, below the Tauc gap or under 0.25 eV in r²SCAN. A nearly gapless cell's index can be a fifth from the others'.", "check_against_measurements": {"summary": "Against measurements on chalcogenide films and glasses, this method's mean error, and its root-mean-square error in a change, were: density 3% low and 4% (32 cases, and 1 with no value); Young's modulus 14% low and 20% (32 cases); index 7% high and 11% (18 cases); dielectric constant κ 4% high and 24% (8 cases, and 2 with no value); Tauc gap 22% low and 29% (27 cases). Over amorphous materials of all sorts, they were 1% high and 2% for 50 bond lengths, and 1% high and 13% for 53 coordination numbers. Between like materials the Tauc gap did no better than predicting no change. There were too few cases to judge dielectric constant κ. No formation energy or thermal conductivity was compared.", "properties": {"density": {"bar": "met", "least_change_taken_as_resolved": "10%"}, "Young's modulus": {"bar": "missed, with an error in a change of 20%, against a bar of 13% and 44% for predicting no change", "least_change_taken_as_resolved": "22%"}, "refractive index": {"bar": "missed, with an error in a change of 11%, against a bar of 3.5% and 22% for predicting no change", "least_change_taken_as_resolved": "13%"}, "mean bond length": {"bar": "missed, with an error in a change of 2.7% among films, against a bar of 2% and 22% for predicting no change", "least_change_taken_as_resolved": "4%"}, "mean coordination number": {"bar": "missed, with an error in a change of 13% (15% among films), against a bar of 10% and 69% for predicting no change", "least_change_taken_as_resolved": "17%"}}, "failed": {"Tauc gap, between like materials": "an error in a change of 29%, against a bar of 9% and 24% for predicting no change"}}, "atoms_in_the_cell": {"As": 26, "Ge": 25, "Te": 53}, "density_g_per_cm3": 5.316, "youngs_modulus_gpa": 24.56, "mean_coordination": 2.712, "mean_bond_length_angstrom": 2.609, "formation_energy_ev_per_atom": 0.075, "static_dielectric_constant": 22.697, "refractive_index": 4.175, "tauc_gap_ev": 0.657, "bulk_modulus_gpa": 18.64, "shear_modulus_gpa": 9.591, "electronic_dielectric_constant": 14.794, "hse06_gap_between_levels_at_gamma_ev": 0.51, "failures": [], "structure_from_the_learned_potential": {"cubic_cell_side_angstrom": 14.772, "positions_angstrom": {"As": [[0.661, 1.381, 10.169], [5.685, 4.772, 2.495], [8.558, 3.754, 3.515], [10.186, 1.438, 12.974], [10.809, 11.267, 7.49], [14.205, 7.868, 4.638], [1.524, 10.887, 6.811], [2.72, 7.206, 2.522], [6.946, 14.579, 13.478], [4.885, 13.326, 7.328], [7.338, 2.569, 9.994], [4.162, 5.959, 0.924], [3.809, 3.577, 3.679], [4.529, 6.908, 5.559], [11.979, 14.71, 9.781], [1.263, 12.93, 2.206], [8.43, 1.039, 1.667], [12.784, 8.374, 6.66], [14.303, 12.253, 13.367], [14.311, 5.684, 10.339], [8.695, 0.993, 8.569], [6.609, 1.348, 4.863], [6.167, 1.241, 0.637], [5.006, 1.623, 9.762], [8.63, 5.804, 4.934], [9.265, 14.499, 14.504]], "Ge": [[7.481, 5.593, 11.346], [2.419, 13.08, 7.521], [0.419, 9.382, 10.762], [10.977, 2.027, 9.001], [9.55, 10.886, 1.084], [6.618, 8.425, 13.127], [5.613, 6.561, 7.828], [8.272, 13.577, 2.631], [1.705, 11.127, 13.834], [12.036, 6.006, 9.386], [1.869, 2.257, 12.158], [7.849, 1.861, 12.36], [8.313, 2.149, 6.435], [4.977, 9.302, 5.886], [1.942, 5.219, 3.698], [14.053, 3.575, 14.638], [6.411, 6.458, 4.078], [13.313, 7.151, 1.227], [7.933, 5.708, 0.495], [0.007, 3.507, 9.09], [0.535, 4.032, 2.043], [7.231, 9.804, 9.476], [7.043, 8.455, 2.817], [2.68, 14.158, 0.573], [12.899, 10.304, 13.87]], "Te": [[12.744, 6.007, 3.46], [11.687, 5.988, 6.837], [1.513, 0.217, 6.023], [1.942, 10.517, 1.574], [6.909, 10.718, 11.917], [14.385, 11.621, 9.673], [10.56, 12.412, 2.99], [13.445, 0.824, 11.745], [12.286, 5.638, 14.137], [4.618, 14.554, 2.235], [8.321, 11.834, 8.264], [4.646, 1.106, 6.565], [12.946, 2.646, 7.307], [10.927, 8.255, 10.235], [0.828, 5.998, 5.914], [12.873, 9.683, 1.627], [9.968, 14.152, 11.334], [14.174, 11.526, 5.401], [13.49, 8.231, 12.36], [12.275, 2.082, 1.72], [8.924, 7.179, 13.206], [0.877, 1.008, 14.251], [4.35, 1.621, 12.315], [13.699, 13.127, 0.983], [10.104, 4.499, 1.47], [2.103, 12.906, 10.099], [2.224, 3.471, 7.625], [10.357, 2.339, 4.819], [9.495, 8.405, 2.011], [2.996, 3.408, 1.115], [10.707, 9.488, 5.525], [10.576, 13.564, 6.277], [3.244, 10.903, 4.8], [7.118, 11.892, 1.002], [7.195, 10.148, 4.822], [0.827, 7.528, 8.964], [1.524, 4.67, 12.92], [3.653, 12.753, 13.425], [7.744, 4.642, 7.122], [5.289, 13.725, 9.899], [10.723, 4.082, 10.641], [4.756, 9.496, 8.525], [2.604, 9.397, 12.133], [7.044, 13.553, 4.894], [6.764, 3.947, 13.571], [5.415, 8.776, 0.739], [14.589, 1.783, 3.216], [4.014, 4.924, 9.249], [5.078, 6.885, 11.751], [1.064, 7.16, 0.463], [10.438, 10.914, 13.386], [8.463, 7.584, 8.954], [13.607, 14.106, 6.417]]}}, "structure_relaxed_by_dft": {"cubic_cell_side_angstrom": 14.87, "positions_angstrom": {"As": [[0.624, 1.396, 10.238], [5.664, 4.791, 2.445], [8.632, 3.738, 3.437], [10.24, 1.317, 13.024], [10.924, 11.262, 7.404], [14.295, 7.802, 4.678], [1.609, 10.949, 6.918], [2.717, 7.257, 2.571], [6.923, 14.701, 13.528], [5.036, 13.441, 7.532], [7.384, 2.576, 10.06], [4.077, 5.966, 0.921], [3.856, 3.544, 3.671], [4.602, 7.016, 5.534], [12.025, 14.774, 9.757], [1.254, 12.989, 2.29], [8.45, 1.021, 1.664], [12.814, 8.33, 6.653], [14.355, 12.302, 13.507], [14.369, 5.751, 10.439], [8.749, 1.024, 8.603], [6.651, 1.419, 4.903], [6.2, 1.286, 0.587], [5.052, 1.637, 9.926], [8.668, 5.807, 4.844], [9.211, 14.531, 14.576]], "Ge": [[7.59, 5.618, 11.408], [2.535, 13.162, 7.633], [0.427, 9.46, 10.835], [11.055, 2.045, 9.069], [9.538, 10.964, 1.045], [6.717, 8.534, 13.18], [5.652, 6.642, 7.837], [8.25, 13.654, 2.629], [1.721, 11.266, 13.957], [12.092, 6.048, 9.522], [1.75, 2.167, 12.318], [7.923, 1.864, 12.424], [8.438, 2.169, 6.429], [5.078, 9.401, 5.912], [2.083, 5.278, 3.861], [14.203, 3.661, 0.106], [6.433, 6.497, 4.014], [13.301, 7.103, 1.151], [7.984, 5.811, 0.523], [14.858, 3.565, 9.2], [0.446, 4.217, 2.326], [7.387, 9.9, 9.494], [6.996, 8.549, 2.764], [2.614, 14.345, 0.669], [12.953, 10.315, 13.969]], "Te": [[12.93, 5.87, 3.435], [11.648, 6.003, 6.974], [1.682, 0.137, 6.022], [2.02, 10.638, 1.591], [7.018, 10.824, 11.933], [14.485, 11.709, 9.746], [10.541, 12.443, 3.035], [13.504, 0.72, 11.758], [12.361, 5.518, 14.096], [4.613, 14.802, 2.257], [8.432, 11.859, 8.13], [4.905, 1.169, 6.84], [13.081, 2.629, 7.416], [11.071, 8.319, 10.417], [0.79, 5.937, 6.022], [12.884, 9.642, 1.631], [10.016, 14.17, 11.316], [14.433, 11.558, 5.369], [13.623, 8.252, 12.446], [12.388, 2.112, 1.652], [9.006, 7.231, 13.294], [0.702, 1.022, 14.466], [4.324, 2.066, 12.457], [13.764, 13.055, 1.077], [10.18, 4.538, 1.396], [2.101, 13.044, 10.221], [2.241, 3.456, 7.74], [10.49, 2.444, 4.801], [9.459, 8.457, 1.968], [2.926, 3.499, 1.115], [10.802, 9.476, 5.443], [10.778, 13.567, 6.222], [3.303, 10.986, 4.894], [7.089, 11.985, 0.967], [7.247, 10.254, 4.753], [0.811, 7.589, 9.035], [1.392, 4.596, 13.177], [3.559, 13.046, 13.541], [7.734, 4.663, 7.032], [5.27, 13.851, 10.139], [10.859, 4.053, 10.777], [4.894, 9.6, 8.553], [2.606, 9.511, 12.258], [7.017, 13.688, 4.88], [6.907, 3.994, 13.644], [5.414, 8.856, 0.641], [14.601, 1.831, 3.285], [4.046, 5.011, 9.242], [5.207, 6.964, 11.798], [0.994, 7.172, 0.496], [10.507, 10.99, 13.445], [8.595, 7.648, 9.017], [13.889, 14.154, 6.301]]}}, "run_times": ["melt and quench on a learned NEP in LAMMPS, and an anneal on PET-MAD-S 1.6, 6 runs (96 to 104 atoms): 927 to 1,363 s each on 4 vCPUs (AMD EPYC, Intel Xeon).", "r²SCAN+rVV10 relaxation in VASP, 6 runs (96 to 104 atoms): 539 to 1,851 s each on 16 vCPUs (AMD EPYC).", "r²SCAN response to a field in VASP, 4 runs (96 to 104 atoms): 1,573 to 3,068 s each on 16 vCPUs (AMD EPYC, Intel Xeon).", "r²SCAN+rVV10 force constants in VASP, 4 runs (96 to 104 atoms): 568 to 845 s each on 16 vCPUs (AMD EPYC, Intel Xeon).", "r²SCAN+rVV10 elastic constants in VASP, 6 runs (96 to 104 atoms): 710 to 1,545 s each on 16 vCPUs (AMD EPYC, Intel Xeon).", "HSE06 levels in VASP, 4 runs (96 to 104 atoms): 160 to 294 s each on 16 vCPUs (AMD EPYC).", "r²SCAN optical spectrum in VASP, 4 runs (96 to 104 atoms): 364 to 485 s each on 16 vCPUs (AMD EPYC, Intel Xeon)."]}